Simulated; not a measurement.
{"formula": "Ca2FeAgN", "space_group": "P4/mmm", "property": "plasma frequency and Fermi velocity", "method": {"name": "r²SCAN", "program": "The DFT code and BoltzTraP2 26.3.1", "known_error": "In our tests on 28 metals, its plasma frequencies missed the measured ones by 13% in the median and were mostly too high, most of all in the magnets Fe and FeSn, at 1.7 and 2.6 times the measured."}, "notes": ["BoltzTraP2 interpolated the bands from 265 irreducible k-points. The sums over the Fermi surface are at 300 K, without spin–orbit coupling. The plasma frequency is Drude's, unscreened. All electrons are taken to have one mean free path λ, which isn't calculated. Correlations that make electrons heavier are left out.", "These are the figures of the magnetic order that is given, and can change much with that order.", "The remaining notes are on the crystal's structure and ground state.", "r²SCAN can give a metal moments that are too large, or that the real one lacks, and can choose the wrong order.", "r²SCAN puts the magnetic metals Cr, Fe and Co too low in energy beside many of their compounds, so this crystal's energy above the hull may be too high."], "values": {"plasma_frequency_eV": 2.91, "rms_fermi_velocity_1e5_m_per_s": 2.76, "resistivity_times_mean_free_path_1e-16_ohm_m2": 18.6, "lowest_plasma_frequency_eV": 2.52, "highest_plasma_frequency_eV": 3.57, "resistivity_times_mean_free_path_along_best_axis_1e-16_ohm_m2": 16.1, "resistivity_times_mean_free_path_along_worst_axis_1e-16_ohm_m2": 20.1}, "structure": {"cell": {"a": 5.063, "c": 3.662}, "sites": [["Ca", "2e", 0, 0.5, 0.5], ["Fe", "1a", 0, 0, 0], ["Ag", "1c", 0.5, 0.5, 0], ["N", "1b", 0, 0, 0.5]], "relaxed_in": "r²SCAN", "starting_structure": "a calculated one from the Alexandria database"}, "ground_state": {"method": "r²SCAN", "program": "dft", "energy_above_hull_meV_per_atom": 64, "magnetic_order": "antiferromagnetic"}, "notes_on_the_results": {"notes": ["The plasma frequency is 2.52 eV in the ab plane and 3.57 along c, with a root mean square of 2.91. On their own k-mesh, these sums have 0.80 states per eV and atom at the Fermi level.", "The resistivity times λ is 20.1 × 10⁻¹⁶ Ω m² in the ab plane and 16.1 along c, with a harmonic mean of 18.6."]}, "run_times": {"this_property": ["r²SCAN single point with band energies, 5 runs (10 atoms, 8×8×8 k-mesh, spin-polarised): from 18 s (bands at 59 k-points) to 47 s (bands at 320 k-points) on 16 vCPUs (AMD EPYC), summing to 2.8 min.", "BoltzTraP2, band interpolation and Boltzmann transport, 3 runs (10 atoms, 8 bands): from 6 s (59 irreducible k-points) to 8 s (265 irreducible k-points) on 4 vCPUs (AMD EPYC), summing to 21 s.", "Together these used 46 vCPU-minutes."]}}